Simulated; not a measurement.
{"formula": "Li2Cu2ZrSe4", "space_group": "C2/m", "property": "effective masses", "method": {"name": "r²SCAN without spin–orbit coupling or phonons, as the bare bands' conductivity masses, averaged over each edge's carriers at 300 K", "program": "The DFT code and BoltzTraP2 26.3.1", "known_error": "Our tests don't cover masses that fail their checks, or that are from a gap under 0.1 eV."}, "notes": ["Carrier masses, by BoltzTraP2 on the DFT code's bands in r²SCAN without spin–orbit coupling, whose gap is 0.09 eV. They are averaged over the carriers in all of a band edge's valleys at 300 K, with one relaxation time. The figures in these notes are only a guide, and aren't given as values.", "The remaining notes are on the crystal's structure and ground state.", "r²SCAN puts Cu's and Ag's filled d levels too high, so such a compound's gap is typically 0.6 to 1.1 eV too narrow, and can close."], "caution": "Some of these results are doubtful; see the notes after them.", "values": {"electron_mass_mₑ": null, "hole_mass_mₑ": null}, "structure": {"cell": {"a": 14.251, "b": 3.823, "c": 7.379, "beta": 119.45}, "sites": [["Li", "4i", 0.1514, 0, 0.5278], ["Cu", "4i", 0.3183, 0, 0.0145], ["Zr", "2a", 0, 0, 0], ["Se", "4i", 0.2213, 0, 0.2236], ["Se", "4i", 0.4938, 0, 0.7351]], "relaxed_in": "r²SCAN", "starting_structure": "a calculated one, made by putting other elements into a structure from the Materials Project or the Crystallography Open Database and relaxing it with the learned potential PET-OMat"}, "ground_state": {"method": "r²SCAN", "program": "dft", "energy_above_hull_meV_per_atom": 23, "magnetic_order": "none"}, "notes_on_the_results": {"notes": ["Electrons, whose edge lies at Γ: 0.24 mₑ along b, 0.38 at 3° from c and 3.12 at 3° from the normal to the bc plane, with a harmonic mean of 0.42. Their density-of-states mass, with all bands and valleys, is 0.58 mₑ. At the edge's own wavevector, the next band lies 1.57 eV higher. Among the states within 0.1 eV of the edge, that vertical distance falls to about 1.45 eV.", "Holes, whose edge lies at Γ: 0.27 mₑ along b, 1.61 at 9° from a and 7.81 at 9° from the normal to the ab plane, with a harmonic mean of 0.67. Their density-of-states mass, with all bands and valleys, is 1.29 mₑ. At the edge's own wavevector, the next band lies 0.23 eV lower. Among the states within 0.1 eV of the edge, that vertical distance falls to about 0.14 eV.", "With a gap under 0.1 eV the masses are unsure, since a slight error in the levels could close it, or change a light mass greatly."]}, "run_times": {"this_property": ["r²SCAN single point with band energies, 5 runs (9 atoms, 288 k-points): from 7 s (bands at 320 k-points) to 15 s (bands at 95 k-points) on 16 vCPUs, summing to 54 s.", "BoltzTraP2, band interpolation and Boltzmann transport (9 atoms, 3 bands, 576 irreducible k-points): 9 s on 4 vCPUs (Intel Xeon).", "Together these used 15 vCPU-minutes."]}}